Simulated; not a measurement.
{"formula": "Sc7P3", "space_group": "P6_3mc", "property": "electron–phonon coupling and superconductivity", "method": {"name": "An attempt at harmonic phonons and their coupling to the electrons by linear response in r²SCAN, without spin–orbit coupling, and then at the isotropic Eliashberg equations, with an assumed μ* of 0.13, the conventional value (arXiv:cond-mat/9604124), which we take at the phonons' root mean square energy", "program": "dft", "known_error": "In our tests on 39 superconductors it gave 0.3 to 5.5 times the measured transition temperature, and typically 1.3 times, on 20 its λ was typically 1.5 times the value inferred from experiment, and a few metals that hardly superconduct, or don't, got transitions of up to 12 K."}, "notes": ["The DFT code relaxed the crystal again in r²SCAN, where its volume is the same. Linear response gave its harmonic phonons and their coupling to the electrons, on a mesh that stands for a supercell 11 Å wide. The electrons' smearing of 0.4 eV, with which the phonons were calculated, can hide a weak charge-density wave. For the sums over the Fermi surface, the phonons and their coupling were interpolated onto a much denser mesh.", "Spin fluctuations are left out, and if they are strong here they would lower the transition, or remove it."], "caution": "Some of these results are doubtful; see the notes after them.", "structure": {"cell": {"a": 8.97, "c": 5.675}, "sites": [["Sc", "2b", "1/3", "2/3", 0], ["Sc", "6c", 0.1237, 0.8763, 0.1715], ["Sc", "6c", 0.4651, 0.5349, 0.4356], ["P", "6c", 0.1915, 0.8085, 0.728]], "relaxed_in": "r²SCAN", "starting_structure": "a calculated one from the Materials Project"}, "values": {"electron_phonon_coupling_lambda": null, "superconducting_temperature_K": null}, "ground_state": {"method": "r²SCAN", "program": "dft", "energy_above_hull_meV_per_atom": 9, "magnetic_order": "ferromagnetic", "kind_of_order_is_decided_in_this_method": false}, "notes_on_the_results": {"notes": ["No value is given. The ground state has moments, which a run in PBEsol didn't keep, and this calculation is of the crystal without them.", "The run's numbers follow all the same. They may be far off.", "Coupling: λ = 0.46, with 0.89 states per eV per atom at r²SCAN's Fermi level. The density of states is averaged over much less than 0.1 eV, and a mean over that range differs from it. The phonons that couple have a logarithmic mean of 16.7 meV and a root mean square of 20.5 meV, so λ⟨ω²⟩ = 194 meV². That product goes inversely as the mass of the atoms that move, so it weighs light atoms most, and compares the strength of scattering only between crystals of like masses. The highest phonon is 44.6 meV.", "Phonons under 17.3 meV give half of λ. By wavevector, the 39% of the zone that couples most strongly gives half. The three lowest of the 60 branches give 17%. By the atoms that move, Sc gives 0.35 and P gives 0.11.", "Transition: the isotropic Eliashberg equations give 0.77 K with an assumed repulsion of μ* = 0.13 at the phonons' root mean square energy, 1.5 K with 0.10 and 0.34 K with 0.16. McMillan's formula gives 0.90 K, and Allen and Dynes's 0.92 K.", "The anisotropic equations, which let the gap vary over the Fermi surface as it can in a clean crystal, and follow the density of states away from the Fermi level, give 0.82 K. At a quarter of that temperature, the middle 90% of the states at the Fermi level have gaps of 0.102 to 0.146 meV, a spread of 36% of their mean. With a transition under 1 K, that spread is unsure, and isn't among the values.", "The coupling makes the electrons 1 + λ = 1.46 times as heavy, and with that their heat capacity over the temperature is γ = 30.58 mJ/(mol K²) per formula unit. The bands alone give a plasma energy of E = 1.8 eV and a Fermi speed of v = 0.17 × 10⁶ m/s, in the mean over directions. Without defects, the London penetration depth is then ħc√(1 + λ)/E = 133 nm. Mitrović's fit gives a superconducting gap of Δ = 0.118 meV for the isotropic transition, and so a coherence length of ħv/(πΔ(1 + λ)) = 202 nm.", "With an eighth of the points on the mesh for the Fermi surface, λ comes out within 1%, and the transition within 0.1 K. The full mesh's density of states is within 3% of the converged one. The phonons' own mesh wasn't refined.", "The remaining notes are on the crystal's structure and ground state.", "The magnetic order is undecided, since a rougher run with opposed spins, which are slight within the atomic spheres, ended near or below parallel spins and wasn't followed up. DFT often gives a metal weak moments that the real one lacks, so this one's may not be real."]}, "run_times": {"this_property": ["r²SCAN single point (20 atoms, 36 k-points): 18 s on 4 vCPUs (AMD EPYC).", "r²SCAN single point (20 atoms, 324 k-points): 18 s on 16 vCPUs (AMD EPYC).", "r²SCAN relaxation (20 atoms, 175 k-points, 6 steps): 26 s on 16 vCPUs (AMD EPYC).", "r²SCAN DFPT electron–phonon coupling with its ground state, Boltzmann resistivity and Eliashberg equations (20 atoms, 6×6×6 k-mesh, 2×2×2 q-mesh, 16×16×16 fine k- and q-mesh): 27 min on 60 vCPUs (Intel Xeon).", "Together these used 28 vCPU-hours."]}}